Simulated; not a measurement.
{"formula": "MgNb2O6", "space_group": "Pbcn", "property": "point defect", "of": {"defect": "Li on Mg's site"}, "method": {"name": "HSE06 supercell at one k-point, with the atoms relaxed from where r²SCAN left them after a search in PBEsol, and corrected for its size, with r²SCAN's changes of energy in a larger supercell of 288 atoms", "program": "VASP 6.6.1, with our DFT code for the band gap and the permittivities, and pydefect 0.10.1 for the correction", "known_error": "Only two deep acceptors' levels were checked, which were 0.06 and 0.13 eV deeper than measured; it binds localised holes less deeply than our study in r²SCAN, by up to 2 eV in the widest gaps; those tests had no larger supercell and no relaxation in the hybrid."}, "notes": ["Charges from +3 to −1 were calculated, in a supercell of 144 atoms whose images lie 11.4 Å apart. There, at one mean-value k-point, away from Γ, VASP relaxed 37 defect structures with PBEsol, and then, with r²SCAN, the best at each charge that the defect held. A relaxation stops, often at its first step in the second functional, once it is predicted to gain under 4 meV more in the first or 8 meV in the second, and that gain is counted. One that runs out of steps may have up to 50 meV left. The size correction (after Kumagai and Oba) uses a static permittivity of 14 to 32 by axis.", "This Li has no valence electron left to give once the defect's charge is −1, so at +1 and +3 the further holes are on the host's atoms. Only the nearest neighbours are listed, so longer bonds may be left out.", "In such a compound of Nb, HSE06's gap may be too wide as well as too narrow, and the levels' depths err with it.", "The remaining notes are on the crystal's structure and ground state.", "In a wide-gap oxide of Ti, V, Nb, Ta, Mo or W, the gap in r²SCAN is typically 0 to 15% below the measured edge of absorption, by our tests."], "caution": "Some of these results are doubtful; see the notes after them.", "values": {"host_band_gap_eV": 5.31, "stable_charges": null, "transition_levels": [{"charges": "+3/+2", "above_valence_band_eV": null, "below_conduction_band_eV": null}, {"charges": "+2/+1", "above_valence_band_eV": null, "below_conduction_band_eV": null}, {"charges": "+1/-1", "above_valence_band_eV": null, "below_conduction_band_eV": null}]}, "structure": {"cell": {"a": 14.218, "b": 5.716, "c": 5.028}, "sites": [["Mg", "4c", 0, 0.1655, 0.25], ["Nb", "8d", 0.1597, 0.3161, 0.748], ["O", "8d", 0.0793, 0.1154, 0.5904], ["O", "8d", 0.0958, 0.3948, 0.0714], ["O", "8d", 0.2444, 0.375, 0.4202]], "relaxed_in": "r²SCAN", "starting_structure": "a measured one from the Crystallography Open Database"}, "ground_state": {"method": "r²SCAN", "program": "our DFT code", "energy_above_hull_meV_per_atom": 0, "magnetic_order": "none"}, "notes_on_the_results": {"notes": ["VASP then relaxed the perfect cell and five of the defect's structures in HSE06, on the same lattice. The perfect cell's atoms moved by up to 0.03 Å, which gained 0.37 eV, and the defect's structures were given the same moves beforehand. The valence-band top is the perfect cell's highest level, moved by r²SCAN's step from its k-point to the true top. The gap of 5.31 eV is HSE06's by our DFT code on r²SCAN's structure, plus the 0.11 eV by which relaxing widened it at the cell's k-point.", "The study in r²SCAN has these doubts. At a charge of +1, but for the move of the valence-band top to HSE06's, holes are bound hardly more deeply than in the perfect crystal, if at all, and may lie on the host. So that charge isn't counted. The charge 0 misses being stable by 0.45 eV. But its hole is taken to move with the valence-band top from r²SCAN to HSE06, which adds 0.74 eV, while those at +1 aren't, in much the same structure. So it may be stable, and its energy and levels aren't settled. Whether a charge more positive than 0 is stable isn't known, since that turns on an energy that this method can't give. The hybrid started only from its structures, so a level beside a charge of +1 isn't settled here either.", "With r²SCAN, VASP also relaxed the states that are stable or nearly so in a larger supercell, of 288 atoms whose images lie 15.2 Å apart, and corrected them likewise. That changed their energies by +0.15 eV at +3, +0.14 eV at +2, +0.04 eV at +1, −0.02 eV at 0 and +0.02 eV at −1. HSE06 wasn't run in that cell, and its energies at those charges are given the same changes.", "As the Fermi level rises through the gap, the defect's charge seems to go from +3 to +2, then +1, then −1. (+3/+2) isn't settled, and came out 1.01 eV above the valence-band top and 4.30 eV below the conduction-band bottom. (+2/+1) isn't settled, and came out 1.11 eV above the valence-band top and 4.20 eV below the conduction-band bottom. (+1/−1) isn't settled, and came out 1.18 eV above the valence-band top and 4.13 eV below the conduction-band bottom. It takes more than one electron at once (negative U), and there the charge 0 lies 0.51 eV higher.", "Counting from the valence-band top, the study from r²SCAN's energies, in HSE06's gap of 5.20 eV on r²SCAN's structure, has (+3/+2) at 0.79 eV; (+2/+1) at 1.02 eV; (+1/−1) at 1.08 eV. Not all of that study's levels are settled.", "At a charge of −1, it has 6 O at 2.10 to 2.16 Å, where Mg had 6 O at 2.08 to 2.13 Å. At a charge of +1, it has 6 O at 1.99 to 2.21 Å, where Mg had 6 O at 2.08 to 2.13 Å, and 2 O atoms have moved 0.7 Å off their sites, and two O have formed a bond of 1.45 Å. At a charge of +2, with one unpaired electron and 89% of the atoms' spin on two O, it has 4 O at 1.92 to 2.19 Å, where Mg had 6 O at 2.08 to 2.13 Å (of which 2 O are now 2.45 Å away), and lies 0.4 Å off the site, and 2 O atoms have moved 0.8 Å off their sites, and two O have formed a bond of 1.32 Å. At a charge of +3, it has 4 O at 1.86 to 2.06 Å, where Mg had 6 O at 2.08 to 2.13 Å (of which 2 O are now 2.80 to 2.86 Å away), and lies 0.9 Å off the site, and one O atom has moved 1.8 Å off its site, and two O have formed a bond of 1.40 Å.", "The defect's own relaxation in HSE06 gained 0.12 eV at +3, 0.05 eV at +2, 0.03 eV at +1, 0.04 eV at 0 and 0.00 eV at −1."]}, "run_times": {"this_property": ["Our DFT code, r²SCAN single point (36 atoms, 24 k-points): 10 s on 4 vCPUs (AMD EPYC 9R45).", "Our DFT code, HSE06 single point with band energies (36 atoms, 18 k-points, bands at 6 k-points): 3.7 min on 16 vCPUs (AMD EPYC).", "Our DFT code, r²SCAN single point with band energies (36 atoms, 50 k-points, bands at 4 k-points): 7 s on 16 vCPUs (AMD EPYC).", "Our DFT code, r²SCAN DFPT Γ-point phonons, permittivity and Born charges with their ground state (36 atoms, 24 k-points, further k-points of its own for the field's response): 1.8 min on 16 vCPUs (Intel Xeon).", "pydefect, finite-size charge corrections, 51 runs: 2 to 6 s each on 4 vCPUs, summing to 2.5 min.", "Its runs, timed or not, include those on the perfect crystal, and the semilocal search for the defect's structures."]}}